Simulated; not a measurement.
{"formula": "CuIrAsO6", "space_group": "P-31c", "property": "electronic permittivity and Born charges", "method": {"name": "HSE06 perturbation theory, with the ions held, on the structure from r²SCAN", "program": "dft", "known_error": "In our tests of HSE06 on 15 magnetic insulators, beside four in which it gave no value or didn't finish, the electronic permittivity was typically 6% from the measured one, and no crystal's mean error was much over 10%, except in two compounds of Eu, whose values were 20 and 51% too high, but no tested crystal had a moment on a 4d or 5d metal."}, "notes": ["HSE06, or a U, can also open a gap in a crystal that is really a metal, and an insulator's response then doesn't apply to it.", "The remaining notes are on the crystal's structure and ground state.", "r²SCAN binds monovalent Cu in oxides too weakly against divalent Cu and the metal, by about 0.1 eV for each Cu atom in our test against measurement. So it makes Cu₂O unstable against CuO and Cu, though the real one is stable.", "Without a U, r²SCAN can turn an insulating oxide or halide with moments into a metal.", "The magnetic orders were compared without spin–orbit coupling, which is strong on Ir, and can change which is lowest.", "r²SCAN can give a metal moments that are too large, or that the real one lacks, and can choose the wrong order."], "caution": "Some of these results are doubtful; see the notes after them.", "values": {"electronic_permittivity": null, "refractive_index": null, "principal_refractive_indices": null, "birefringence": null, "reflectance_below_the_gap": null, "electronic_polarisability_Å3_per_formula_unit": null, "electronic_permittivity_tensor": null, "born_charges_e": null}, "structure": {"cell": {"a": 4.966, "c": 8.647}, "sites": [["Cu", "2b", 0, 0, 0], ["Ir", "2c", "1/3", "2/3", 0.25], ["As", "2d", "2/3", "1/3", 0.25], ["O", "12i", 0.0164, 0.3613, 0.6328]], "relaxed_in": "r²SCAN", "starting_structure": "a calculated one from the Alexandria database"}, "ground_state": {"method": "r²SCAN", "program": "dft", "energy_above_hull_meV_per_atom": 84, "magnetic_order": "ferromagnetic"}, "notes_on_the_results": {"notes": ["No permittivity is given. In HSE06 this magnet came out with no gap, or almost none. Its states weren't searched in that functional, so that needn't be the lowest.", "The crystal has no gap in r²SCAN, and a separate run found one of 0.41 eV in HSE06. That gap is from a start with the d or f orbitals filled another way, which ends 47 meV per atom below the usual start, with no atom moved. That gap is without spin–orbit coupling, which could narrow or close it. A run from such a start needn't keep the magnetic order.", "The remaining notes are on the crystal's structure and ground state.", "The Cu and Ir ions lie on a symmetry axis and, by a rough count from the net moment, may have their d level partly filled, and no run started from a Jahn–Teller distortion that alternates from ion to ion. So r²SCAN could have missed a gap that needs such a distortion, or an order of the orbitals or charges."]}, "run_times": {"this_property": ["HSE06 single point (18 atoms, 48 k-points, spin-polarised): 3.2 min on 16 vCPUs (Intel Xeon)."]}}